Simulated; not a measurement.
{"formula": "C14H15IO4S", "space_group": "P-1", "property": "Bader charges", "method": {"name": "r²SCAN+rVV10, with Bader's analysis of the density", "program": "our DFT code", "known_error": "In our tests on over 100 crystals, our DFT code's and VASP's mean charges of an element differed by 0.01 e in the median, and by about 0.3 e at most, in perchlorates, where our DFT code's match a calculation with all the electrons."}, "notes": ["Sites are numbered by element in the order of the structure's list, and are given only where an element's atoms differ by 0.05 e or more.", "A Bader charge is not an oxidation state: in a salt it's usually smaller, and in an alloy it also counts how the atoms share the space.", "Our own script averages the atoms' charges, and gives any maximum of the density on a bond between two like atoms of a non-metal or metalloid to those atoms.", "The values leave out spin–orbit coupling.", "The remaining notes are on the crystal's structure and ground state.", "In a crystal of molecules, the gap in r²SCAN+rVV10 was typically 35 to 45% narrower than by G₀W₀ in our tests."], "values": {"mean_charges_e": {"C": 0.17, "H": 0.07, "O": -1.22, "S": 1.38, "I": 0.11}, "charges_of_unlike_sites_e": {"C1": -0.27, "C2": -0.21, "C3": 0.02, "C4": 0.0, "C5": 0.0, "C6": 0.02, "C7": 0.44, "C8": -0.16, "C9": 0.47, "C10": 1.67, "C11": -0.01, "C12": 0.42, "C13": -0.01, "C14": 0.04, "H1": 0.08, "H2": 0.09, "H3": 0.13, "H4": 0.11, "H5": 0.09, "H6": 0.09, "H7": 0.01, "H8": 0.05, "H9": 0.05, "H10": 0.0, "H11": 0.01, "H12": 0.0, "H13": 0.02, "H14": 0.11, "H15": 0.14, "O1": -1.25, "O2": -1.34, "O3": -1.15, "O4": -1.16}, "mean_basin_volumes_Å3": {"C": 9.3, "H": 6.4, "O": 16.2, "S": 17.0, "I": 43.2}}, "structure": {"cell": {"a": 8.66, "b": 9.637, "c": 9.864, "alpha": 73.52, "beta": 81.69, "gamma": 64.44}, "sites": [["C", "2i", 0.0175, 0.2129, 0.0932], ["C", "2i", 0.0181, 0.243, 0.52], ["C", "2i", 0.0317, 0.8777, 0.7874], ["C", "2i", 0.0487, 0.7462, 0.0408], ["C", "2i", 0.1543, 0.9282, 0.8057], ["C", "2i", 0.1691, 0.7987, 0.0593], ["C", "2i", 0.2179, 0.8888, 0.9405], ["C", "2i", 0.2399, 0.0212, 0.7158], ["C", "2i", 0.3437, 0.0332, 0.7992], ["C", "2i", 0.3518, 0.2988, 0.7494], ["C", "2i", 0.3687, 0.4422, 0.3834], ["C", "2i", 0.3746, 0.5334, 0.757], ["C", "2i", 0.4532, 0.1209, 0.7704], ["C", "2i", 0.4801, 0.4176, 0.2507], ["H", "2i", 0.0038, 0.6892, 0.59], ["H", "2i", 0.0077, 0.3202, 0.5862], ["H", "2i", 0.0246, 0.0892, 0.3143], ["H", "2i", 0.0044, 0.6762, 0.1304], ["H", "2i", 0.069, 0.8159, 0.445], ["H", "2i", 0.2209, 0.7713, 0.1619], ["H", "2i", 0.2588, 0.4142, 0.386], ["H", "2i", 0.2878, 0.5576, 0.8477], ["H", "2i", 0.3003, 0.5911, 0.6607], ["H", "2i", 0.3212, 0.5646, 0.3916], ["H", "2i", 0.444, 0.3647, 0.4767], ["H", "2i", 0.4048, 0.4844, 0.155], ["H", "2i", 0.4642, 0.7079, 0.7498], ["H", "2i", 0.4583, 0.9234, 0.1438], ["H", "2i", 0.4679, 0.8972, 0.3264], ["O", "2i", 0.205, 0.3733, 0.7119], ["O", "2i", 0.24, 0.9652, 0.471], ["O", "2i", 0.3314, 0.9541, 0.9367], ["O", "2i", 0.4513, 0.3627, 0.773], ["S", "2i", 0.2355, 0.0941, 0.5309], ["I", "2i", 0.1993, 0.2954, 0.1151]], "relaxed_in": "r²SCAN+rVV10", "starting_structure": "a measured one from the Crystallography Open Database"}, "ground_state": {"method": "r²SCAN+rVV10", "program": "our DFT code", "energy_above_hull_meV_per_atom": 218, "magnetic_order": "none"}, "notes_on_the_results": {"notes": ["The remaining notes are on the crystal's structure and ground state.", "Its volume ends 7% smaller than in the measured structure from which it began. The calculation leaves out thermal and zero-point expansion."]}, "run_times": {"this_property": ["Our DFT code, r²SCAN+rVV10 single point with Bader charges (70 atoms, 60 k-points): 1.7 min on 16 vCPUs (Intel Xeon)."]}}